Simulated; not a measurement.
{"formula": "Sc5Ni4Rh", "space_group": "P4/mmm", "property": "electric field gradients and quadrupole couplings", "method": {"name": "r²SCAN", "program": "our DFT code", "known_error": "In our tests on 74 crystals, 83 quadrupole couplings of various elements lay typically 10% from the measured ones, and within 25% four times in five, though small ones can be far off."}, "notes": ["The gradients are for atoms at rest. Vzz is the tensor's principal value of largest size. A coupling is the size of eQVzz/h, for the isotope's tabulated quadrupole moment Q (Stone, IAEA, INDC(NDS)-0833, 2021). A site's number counts its element's sites in the structure's order."], "caution": "Some of these results are doubtful; see the notes after them.", "structure": {"cell": {"a": 3.157, "c": 15.833}, "sites": [["Sc", "1a", 0, 0, 0], ["Sc", "2g", 0, 0, 0.1983], ["Sc", "2g", 0, 0, 0.3966], ["Ni", "2h", 0.5, 0.5, 0.0994], ["Ni", "2h", 0.5, 0.5, 0.2976], ["Rh", "1d", 0.5, 0.5, 0.5]], "relaxed_in": "r²SCAN", "starting_structure": "a calculated one from the Alexandria database"}, "values": {"sites": {"Sc1": {"Vzz_1e21_V_per_m2": -0.09, "asymmetry": 0.0, "Vzz_axis": "along c", "isotope": "45Sc", "quadrupole_coupling_size_MHz": 0.498, "highest_NQR_line_MHz": 0.107}, "Sc2": {"Vzz_1e21_V_per_m2": 0.1, "asymmetry": 0.0, "Vzz_axis": "along c", "isotope": "45Sc", "quadrupole_coupling_size_MHz": 0.515, "highest_NQR_line_MHz": 0.11}, "Sc3": {"Vzz_1e21_V_per_m2": -0.29, "asymmetry": 0.0, "Vzz_axis": "along c", "isotope": "45Sc", "quadrupole_coupling_size_MHz": 1.52, "highest_NQR_line_MHz": 0.325}, "Ni1": {"Vzz_1e21_V_per_m2": null}, "Ni2": {"Vzz_1e21_V_per_m2": 0.15, "asymmetry": 0.0, "isotope": "61Ni", "quadrupole_coupling_size_MHz": 0.578, "highest_NQR_line_MHz": 0.289}, "Rh": {"Vzz_1e21_V_per_m2": 2.14, "asymmetry": 0.0}}}, "ground_state": {"method": "r²SCAN", "program": "our DFT code", "energy_above_hull_meV_per_atom": 3, "magnetic_order": "none"}, "notes_on_the_results": {"notes": ["In 10²¹ V/m², Vzz comes out as −0.08 (asymmetry 0.00) at Ni1. That isn't given as a value, since it changes much with the k-points.", "At Sc2, a coarser mesh of k-points changes the gradient by 14%.", "At Sc3, a coarser mesh of k-points changes the gradient by 8%.", "The gradient at Ni2 is less sure than the known error says. In our repeats of gradients over 0.3 × 10²¹ V/m² that passed our other checks, our DFT code's and VASP's sizes differed by over a quarter at 17 of 48 sites of Ni and 12 of 44 of Ir, against 4% of all others.", "At Ni2 and Rh, a coarser mesh of k-points may change the gradient by up to a quarter, or by 0.04 × 10²¹ V/m² where it is small."]}, "run_times": {"this_property": ["Our DFT code, r²SCAN single point with electric field gradients (10 atoms, 2,592 k-points): 20 s on 16 vCPUs (AMD EPYC).", "Our DFT code, r²SCAN single point with electric field gradients (10 atoms, 1,176 k-points): 31 s on 4 vCPUs (AMD EPYC).", "Together these used 7.4 vCPU-minutes."]}}